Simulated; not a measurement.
{"formula": "Sr2Pd3PtSb4", "space_group": "P-4m2", "property": "relaxed structure and formation energy", "method": {"name": "r²SCAN", "program": "our DFT code", "known_error": "On compounds other than oxides and halides in our tests, it missed measured formation enthalpies by 0.06 eV per atom and volumes by 1.6% on average. Its competing phases and elements may have used any of our builds. Put on one zero, their energies agreed within 0.13 meV per atom in nine of ten, but about one magnetic run in fifty ended in another state."}, "notes": ["A learned potential took the relaxation's first steps, and DFT finished it. No distortion of lower symmetry was looked for, except any that an order of spins or orbitals brings, so the crystal may be unstable against one.", "The values with spin–orbit coupling rest on a further run, with no atom moved. All the others leave it out. In our tests on six compounds, our DFT code and VASP differed by 0.01 eV per atom on average in the coupling's effect on the formation energy.", "The hull is built from a list of measured and predicted phases of these elements, in the same method. Most of those were relaxed by a learned potential and then loosely by DFT, which in a few left the potential's cell as it was.", "In our tests the cohesive energies of 22 transition metals missed by 0.4 eV per atom on average, and a compound carries its elements' errors in proportion.", "The states at the Fermi level are averaged over about 0.1 eV.", "A label such as Pd1 counts that element's sites, in the structure's order.", "The formation energy is relative to fcc Sr (ferromagnetic in r²SCAN, unlike the real metal; the moments lower that metal by about 8 meV per Sr atom), fcc Pd (ferromagnetic in r²SCAN, unlike the real metal; the moments lower that metal by about 10 meV per Pd atom), fcc Pt and rhombohedral Sb.", "Our list of phases has no other structure of this formula, so none was compared."], "structure": {"cell": {"a": 4.679, "c": 10.711}, "sites": [["Sr", "2g", 0, 0.5, 0.2408], ["Pd", "1a", 0, 0, 0], ["Pd", "2g", 0, 0.5, 0.6282], ["Pt", "1b", 0.5, 0.5, 0], ["Sb", "1c", 0.5, 0.5, 0.5], ["Sb", "1d", 0, 0, 0.5], ["Sb", "2g", 0, 0.5, 0.8746]], "relaxed_in": "r²SCAN", "before_relaxation": {"source": "a calculated one from the Alexandria database", "space_group": "P-4m2", "cell": {"a": 4.722, "c": 10.73}, "sites": [["Sr", "2g", 0, 0.5, 0.2404], ["Pd", "1a", 0, 0, 0], ["Pd", "2g", 0, 0.5, 0.6283], ["Pt", "1b", 0.5, 0.5, 0], ["Sb", "1c", 0.5, 0.5, 0.5], ["Sb", "1d", 0, 0, 0.5], ["Sb", "2g", 0, 0.5, 0.8749]]}}, "values": {"formation_energy_eV_per_atom": -0.827, "energy_above_hull_meV_per_atom": 12, "cohesive_energy_eV_per_atom": 4.0, "band_gap_eV": 0.0, "states_at_fermi_level_per_eV_per_atom": 0.41, "unenhanced_sommerfeld_coefficient_mJ_per_K2_per_mol_of_atoms": 0.96, "density_g_per_cm3": 8.33, "volume_Å3_per_atom": 23.45, "magnetic_order": "none", "formation_energy_with_spin_orbit_eV_per_atom": -0.814, "band_gap_with_spin_orbit_eV": 0.0, "states_at_fermi_level_with_spin_orbit_per_eV_per_atom": 0.41, "dimensions_of_bonding": 3, "is_polar": false, "nearest_neighbours_Å": {"Pd–Sb": 2.64, "Pt–Sb": 2.7, "Sr–Pd": 3.48}, "neighbours": {"Sr": "6 Pd (2 at 3.48 and 4 at 3.59 Å), 2 Pt at 3.48 Å and 8 Sb (4 at 3.53 and 4 at 3.63 Å) [1 more Sb at 3.92 Å]", "Pd1": "4 Sb at 2.70 Å, 4 Pt at 3.31 Å and 4 Sr at 3.48 Å", "Pd2": "5 Sb (1 at 2.64 and 4 at 2.71 Å) and 4 Sr at 3.59 Å", "Pt": "4 Sb at 2.70 Å, 4 Pd at 3.31 Å and 4 Sr at 3.48 Å", "Sb1 and Sb2": "4 Pd at 2.71 Å, 4 Sb at 3.31 Å and 4 Sr at 3.63 Å [distorted cuboctahedron]", "Sb3": "3 Pd (1 at 2.64 and 2 at 2.70 Å), 2 Pt at 2.70 Å and 4 Sr at 3.53 Å [1 more Sr at 3.92 Å]"}, "lowest_mixture_of_other_formulas": [{"formula": "SrPd2Sb2", "space_group": "P4/nmm", "share_of_atoms": 0.562, "formation_energy_eV_per_atom": -0.828, "structure_is_from": "the Materials Project"}, {"formula": "SrPd3Sb2", "space_group": "C2/m", "share_of_atoms": 0.15, "formation_energy_eV_per_atom": -0.769, "structure_is_from": "Alexandria"}, {"formula": "SrPtSb", "space_group": "I4_1md", "share_of_atoms": 0.15, "formation_energy_eV_per_atom": -1.09, "structure_is_from": "Alexandria"}, {"formula": "SrPt4Sb6", "space_group": "C2/c", "share_of_atoms": 0.138, "formation_energy_eV_per_atom": -0.691, "structure_is_by_analogy": true}], "energy_above_that_mixture_meV_per_atom": 12}, "notes_on_the_results": {"notes": ["No lower state came from starting with parallel spins."]}, "run_times": {"relaxation_and_ground_state": ["The learned potential PET-MAD, first guess at the structure, which DFT may not use (10 atoms): 10 s on 4 vCPUs (Intel Xeon).", "Our DFT code, r²SCAN single point, 5 runs (10 atoms): from 12 s (128 k-points, light settings) to 24 s (384 k-points) on 4 vCPUs (AMD EPYC), summing to 94 s.", "Our DFT code, r²SCAN relaxation (10 atoms, 192 k-points, 5 steps): 12 s on 16 vCPUs (AMD EPYC).", "Our DFT code, r²SCAN single point with band energies (10 atoms, 196 k-points, bands at 111 k-points): 18 s on 16 vCPUs (AMD EPYC).", "Our DFT code, r²SCAN single point with density of states (10 atoms, 72 k-points, 576-point k-mesh for the density of states): 21 s on 4 vCPUs (AMD EPYC).", "Our DFT code, r²SCAN+SOC single point with density of states (10 atoms, 72 k-points, 576-point k-mesh for the density of states): 33 s on 16 vCPUs (AMD EPYC).", "Together these used 25 vCPU-minutes."]}}